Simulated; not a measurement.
{"formula": "NdNi12B6", "space_group": "Cmc2_1", "property": "Bader charges", "method": {"name": "r²SCAN, with Bader's analysis of the density", "program": "our DFT code", "known_error": "In our tests on ten compounds of lanthanides with 4f in the core, our DFT code's charge on the lanthanide was 0.03 to 0.08 e higher than VASP's, and no other element's differed by more."}, "notes": ["Sites are numbered by element in the order of the structure's list, and are given only where an element's atoms differ by 0.05 e or more.", "A Bader charge is not an oxidation state: in a salt it's usually smaller, and in an alloy it also counts how the atoms share the space.", "Our own script averages the atoms' charges, and gives any maximum of the density on a bond between two like atoms of a non-metal or metalloid to those atoms.", "Electrons between the atoms, as in an electride, count as an atom's unless the density has a maximum there.", "The remaining notes are on the crystal's structure and ground state.", "Nd is calculated as trivalent, with its 4f electrons held in the core, so their moment and levels are left out. Its PAW file is pslibrary's, regenerated with an added f projector that was set by agreement with VASP."], "values": {"mean_charges_e": {"Nd": 1.73, "Ni": 0.0, "B": -0.29}, "charges_of_unlike_sites_e": {"Ni1": -0.03, "Ni2": 0.08, "Ni3": -0.01, "Ni4": 0.02, "Ni5": -0.01, "Ni6": -0.02, "Ni7": 0.0, "B1": -0.29, "B2": -0.23, "B3": -0.31, "B4": -0.28}, "mean_basin_volumes_Å3": {"Nd": 18.1, "Ni": 10.5, "B": 7.8}}, "structure": {"cell": {"a": 9.51, "b": 7.331, "c": 10.96}, "sites": [["Nd", "4a", 0, 0.1673, -0.0001], ["Ni", "4a", 0, 0.223, 0.3985], ["Ni", "4a", 0, 0.4301, 0.5826], ["Ni", "8b", 0.1325, 0.3272, 0.7635], ["Ni", "8b", 0.1322, 0.3428, 0.2238], ["Ni", "8b", 0.133, 0.0137, 0.2427], ["Ni", "8b", 0.1819, 0.1875, 0.5615], ["Ni", "8b", 0.1909, 0.4653, 0.4313], ["B", "4a", 0, 0.1635, 0.6649], ["B", "4a", 0, 0.4873, 0.3388], ["B", "8b", 0.2061, 0.1923, 0.377], ["B", "8b", 0.2141, 0.4615, 0.6127]], "relaxed_in": "r²SCAN", "starting_structure": "a calculated one from the Materials Project"}, "ground_state": {"method": "r²SCAN", "program": "our DFT code", "energy_above_hull_meV_per_atom": 0, "magnetic_order_without_4f_moments": "none"}, "run_times": {"this_property": ["Our DFT code, r²SCAN single point with Bader charges (38 atoms, 256 k-points): 4.5 min on 16 vCPUs (Intel Xeon)."]}}